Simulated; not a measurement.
{"formula": "CsTbS2", "space_group": "R-3m", "property": "Seebeck coefficient against doping and temperature", "of": {"carriers": "holes"}, "method": {"name": "Boltzmann equation at a constant relaxation time, on r²SCAN's bands with spin–orbit coupling and without rVV10", "program": "VASP 6.6.1 and BoltzTraP2 26.3.1", "known_error": "In our only tests with gaps over 1 eV in r²SCAN, on three oxides and TiCoSb, whose gaps reach 2.2 eV, it fell short of all 14 measured coefficients, typically by a third. Our checks add no k-points between the lines that a note describes, so a value can occasionally be off by several times what they show, above all where many bands cross near an edge, as in a supercell."}, "notes": ["The bands are VASP's, with its own PAW files, since our DFT code can't give spin–orbit coupling with the PAW files that we made to hold 4f in the core. So their gap without the coupling can differ from the ground state's.", "Each mass is that of one parabolic band with as many holes and the same conductivity or Seebeck coefficient.", "The values without an axis are for grains of all orientations side by side.", "While one sign of carrier conducts, the coefficient depends on how the relaxation time changes with energy, and not on its length. The second set of values has scattering in proportion to the density of states, which in doped crystals missed measurements by more, nearly always falling short, and sometimes had the wrong sign.", "Doping only moves the Fermi level in the static crystal's bands, which is crude at 10²¹ per cm³. Phonon drag and polarons are left out, and whether the crystal can be so doped or so heated isn't calculated.", "The remaining notes are on the crystal's structure and ground state.", "Tb is calculated as trivalent, with its 4f electrons held in the core, so their moment and levels are left out. Its PAW file is pslibrary's, regenerated with an added f projector that was set by agreement with VASP.", "The gap in r²SCAN+rVV10 is usually too narrow, but the 4f levels that are left out, above all Pr's and Tb's, can really lie inside a wide gap, and make the real one narrower still."], "values": {"net_doping_per_cm3": [1e+18, 1e+19, 1e+20, 1e+21], "seebeck_coefficient_microvolt_per_K": {"300 K": [524, 331, 168, 78], "600 K": [672, 474, 287, 145], "900 K": [758, 560, 366, 195]}, "seebeck_coefficient_with_scattering_by_density_of_states_microvolt_per_K": {"300 K": [429, 236, 80, 0], "600 K": [555, 358, 173, 49], "900 K": [638, 440, 248, 98]}, "seebeck_coefficient_by_axis_microvolt_per_K": {"a": {"300 K": [524, 331, 168, 70], "600 K": [666, 469, 281, 138], "900 K": [751, 553, 359, 190]}, "c": {"300 K": [525, 332, 171, 144], "600 K": [725, 528, 344, 196], "900 K": [804, 606, 410, 223]}}, "conductivity_over_relaxation_time_1e18_per_ohm_m_s": {"300 K": [0.028, 0.27, 2.4, 16], "600 K": [0.02, 0.2, 1.9, 15], "900 K": [0.016, 0.16, 1.6, 14]}, "conductivity_over_relaxation_time_by_axis_1e18_per_ohm_m_s": {"a": {"300 K": [0.038, 0.37, 3.3, 22], "600 K": [0.027, 0.27, 2.6, 20], "900 K": [0.021, 0.21, 2.1, 18]}, "c": {"300 K": [0.0064, 0.063, 0.55, 5.2], "600 K": [0.0057, 0.056, 0.56, 6.1], "900 K": [0.0059, 0.059, 0.59, 6.2]}}, "fermi_level_below_the_valence_band_top_eV": {"300 K": [-0.09, -0.03, 0.05, 0.18], "600 K": [-0.26, -0.14, -0.01, 0.15], "900 K": [-0.46, -0.28, -0.1, 0.11]}, "conductivity_mass_in_electron_masses": {"300 K": [1.0, 1.0, 1.2, 1.7], "600 K": [1.4, 1.4, 1.5, 1.8], "900 K": [1.7, 1.7, 1.8, 2.0]}, "seebeck_mass_in_electron_masses": {"300 K": [1.3, 1.3, 1.6, 2.7], "600 K": [2.0, 2.0, 2.1, 2.9], "900 K": [2.6, 2.6, 2.6, 3.1]}, "highest_power_factor_over_relaxation_time_1e10_W_per_m_K2_s": {"300 K": 10, "600 K": 32, "900 K": 54}, "doping_at_that_power_factor_per_cm3": {"300 K": 1e+21, "600 K": 1e+21, "900 K": 1e+21}, "seebeck_coefficient_at_that_power_factor_microvolt_per_K": {"300 K": 78, "600 K": 145, "900 K": 195}, "with_a_coefficient_of_at_least_100_microvolt_per_K": {"highest_power_factor_over_relaxation_time_1e10_W_per_m_K2_s": {"300 K": 7.9}, "doping_at_that_power_factor_per_cm3": {"300 K": 4e+20}, "seebeck_coefficient_at_that_power_factor_microvolt_per_K": {"300 K": 101}}, "gap_of_these_bands_eV": 2.41}, "structure": {"cell": {"a": 4.073, "c": 24.077}, "sites": [["Cs", "3a", 0, 0, 0], ["Tb", "3b", 0, 0, 0.5], ["S", "6c", 0, 0, 0.2279]], "relaxed_in": "r²SCAN+rVV10", "starting_structure": "a calculated one from the Materials Project"}, "ground_state": {"method": "r²SCAN+rVV10", "program": "our DFT code", "energy_above_hull_meV_per_atom": 0, "magnetic_order_without_4f_moments": "none"}, "notes_on_the_results": {"notes": ["The bands have a gap of 2.41 eV, against a gap of 2.47 eV without spin–orbit coupling. The 4f electrons of Tb are held in the core. That leaves out their moments, which would scatter the carriers, and their levels, which may lie in the gap and trap them.", "Within 0.3 eV of their top, the valence bands have maxima at Γ (one valley), at Γ (one valley, 0.07 eV lower) and at Γ (one valley, 0.21 eV lower).", "The sums count the calculated bands' states within 1.2 eV of the band edges, with BoltzTraP2's limit on the Fermi function's argument (fd._FD_XMAX) set to 60. For the second set, our script finds the mean squared velocity at each energy in bins of 0.005 meV, on up to eight randomly shifted k-meshes.", "BoltzTraP2 interpolated the bands from 1,152 k-points that symmetry leaves distinct, and misses further points near the edges by about 1 meV. The crystal's lattice planes lie up to 8.0 Å apart, so each k-point near a band edge was put on a line of 16 across the zone, at right angles to those planes. As a check, the sums were repeated with lines of half as many, and with a Fourier series that is smoother from one line to the next, each time with other random shifts. That changes the given tables of Seebeck coefficients and conductivities by 1% or less, with a coefficient's size taken as at least 86 μV/K and at most 500.", "The highest power factor is sought among the dopings of 10¹⁷ to 10²¹ per cm³ that give the coefficient the carriers' own sign, and leave the Fermi level within 0.5 eV of the gap. At 300, 600 and 900 K it is still rising at one of those limits. At 300 K its coefficient is under 100 μV/K in size, so the carriers' own conduction of heat would leave a poor thermoelectric."]}, "run_times": {"this_property": ["VASP, r²SCAN single point, 2 runs (4 atoms): 16 s (49 k-points, light settings) and 53 s (242 k-points) on 4 vCPUs (Intel Xeon).", "VASP, r²SCAN single point with band energies (4 atoms, 100 k-points, bands at 77 k-points): 77 s on 4 vCPUs (Intel Xeon).", "VASP, r²SCAN+SOC single point with band energies, 7 runs (4 atoms, 100 k-points): from 5.2 min (bands at 48 k-points) to 28 min (bands at 237 k-points) on 4 vCPUs, summing to 2.3 h.", "BoltzTraP2, band interpolation and Boltzmann transport, 3 runs (4 atoms, 4 bands): from 12 s (584 irreducible k-points) to 17 s (1,152 irreducible k-points) on 4 vCPUs (AMD EPYC), summing to 43 s.", "BoltzTraP2, band interpolation and search for valleys (4 atoms, 4 bands, 212 irreducible k-points): 3 s on 4 vCPUs (AMD EPYC).", "Together these used 9.4 vCPU-hours."]}}